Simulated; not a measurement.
{"formula": "CsNa2VO4", "space_group": "I-42m", "property": "effective masses", "method": {"name": "r²SCAN without spin–orbit coupling or phonons, as the bare bands' conductivity masses, averaged over each edge's carriers at 300 K", "program": "The DFT code and BoltzTraP2 26.3.1", "known_error": "In our tests against HSE06 with spin–orbit coupling, r²SCAN's mean masses were 8% off for the electrons of 12 semiconductors and 13% off for the holes of nine, which were mostly too light."}, "notes": ["A carrier's mass is the harmonic mean over directions.", "The distance to the next band is the least at one k-point, among the states within 0.1 eV of the edge.", "Coordinates of k are in the reciprocal axes of the conventional cell.", "The remaining notes are on the crystal's structure and ground state.", "In a chromate or an alkali metal's vanadate, the gap in r²SCAN can be too wide, as four were by 15 to 23% in our tests."], "caution": "Some of these results are doubtful; see the notes after them.", "values": {"electron_mass_mₑ": 2.1, "electron_masses_by_direction_mₑ": {"in the ab plane": 2.0, "along c": 2.3}, "electron_density_of_states_mass_mₑ": 2.0, "effective_density_of_conduction_states_at_300_K_per_cm3": 6.9e+19, "conduction_bottom_at": "zone-boundary point k = (0, 0, 1)", "distance_to_the_next_conduction_band_eV": 0.32, "hole_mass_mₑ": 2.5, "hole_masses_by_direction_mₑ": {"in the ab plane": 2.1, "along c": 4.0}, "hole_density_of_states_mass_mₑ": 11, "effective_density_of_valence_states_at_300_K_per_cm3": 9.2e+20, "valence_top_at": "zone-boundary point k = (0.5, 0.5, 0)", "distance_to_the_next_valence_band_eV": 0.0}, "structure": {"cell": {"a": 5.878, "c": 7.737}, "sites": [["Cs", "2a", 0, 0, 0], ["Na", "4d", 0, 0.5, 0.25], ["V", "2b", 0, 0, 0.5], ["O", "8i", 0.1674, 0.1674, 0.3695]], "relaxed_in": "r²SCAN", "starting_structure": "a calculated one from the Alexandria database"}, "ground_state": {"method": "r²SCAN", "program": "dft", "energy_above_hull_meV_per_atom": 31, "magnetic_order": "none"}, "notes_on_the_results": {"notes": ["HSE06 puts the valence top at Γ, so the holes' masses may differ from these.", "With spin–orbit coupling the valence top is at Γ, so the holes' masses may differ from these."]}, "run_times": {"this_property": ["r²SCAN single point with band energies, 3 runs (8 atoms, 75 k-points): from 8 s (bands at 1 k-point) to 13 s (bands at 46 k-points) on 4 vCPUs (Intel Xeon), summing to 31 s.", "r²SCAN single point with band energies, 4 runs (8 atoms, 75 k-points): from 10 s (bands at 251 k-points) to 16 s (bands at 320 k-points) on 16 vCPUs (Intel Xeon), summing to 48 s.", "BoltzTraP2, band interpolation and Boltzmann transport (8 atoms, 5 bands, 529 irreducible k-points): 24 s on 4 vCPUs (AMD EPYC).", "Together these used 16 vCPU-minutes."]}}